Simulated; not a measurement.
{"capacitor": "A film of wurtzite AlN (0001), 10 cation planes thick, at the polar bulk's lattice, between Ru(0001) electrodes", "model": "It's a periodic stack at 0 K, which starts as one domain with abrupt, coherent interfaces, though the search may move their outermost anions. One slab of the electrode joins the film's top to the next image's bottom, which shorts the capacitor. The cell's area is 25.0 Å², each plane has 3 of the film's cations, and the electrodes are strained onto it. Unless a change is named, the film starts stoichiometric, in whole bilayers. Polarisation is counted from the flat, layered form's, so it points to the metal-polar face.", "method": "Plane-wave PAW DFT in VASP 6.6.1 at 520 eV, with 6 irreducible k-points, Gaussian smearing of 0.15 eV and no spin. For each face the learned potential PET-MAD proposed structures, from a basin-hopping search of the registry and the outermost atoms' places, at one orientation of the electrode. Where it found several low ones, they were ranked by three DFT steps each, in a film of 6 cation planes whose middle was held as in the bulk. The whole stack's atoms and its third cell vector were then relaxed in r²SCAN+rVV10, with PET-MAD proposing the steps. Every other method is a single point on that structure. A barrier is the distance from the Fermi level to the film's band edge, extrapolated to its outermost cations along the straight line of the electrostatic potential at its middle's atoms, whose slope is the field. In a polar (001) fluorite that line is fitted with a tail from each face, which falls to 31% a plane, so its field is the one that the middle would have without the faces' distortions. r²SCAN+rVV10's edges are those of a crystal that repeats the film's middle, on a Γ-centred mesh and without spin–orbit coupling. Each other method's edges are those, moved by its difference from r²SCAN+rVV10 in the bulk. r²SCAN+rVV10, PBEsol, LDA and RPBE, whose gaps are too small, are each self-consistent in the whole stack, as is TASK, whose gap is wider. The values with HSE06's edges keep r²SCAN+rVV10's potential and Fermi level in the stack. The polarisation is the Berry phase of the crystal that repeats the middle, and the displacement field adds the electrons' response to the film's field, by PBEsol's optical permittivity. A layer's offset is null where it lacks a fifth or more of the bulk's anions. A contact is a pair within 1.2 times the sum of its covalent radii, and isn't a bond where anions lie between two metals.", "known_errors": "These ideal interfaces miss our marks against measured ones, which are rough, oxidised and full of defects. Our 52 barriers with HSE06's edges are a mean of 0.6 eV (28%) off, counting three that we couldn't calculate as wholly wrong, and their changes between electrodes 0.47 eV (94%), with 71% of signs right. In GaN the Fermi level always came out too near the valence band, by up to 1.2 eV. In our own tests, HSE06 in the whole stack differed from its edges alone by a mean of 0.15 eV, and by up to 0.7 (25%). An electrode twice as thick moved two stacks' barriers by up to 0.07 eV (3%), and Quantum ESPRESSO matched VASP's PBEsol barriers to a mean of 0.01 eV (under 1%). The barriers' changes on switching also miss our mark. Eight are a mean of 0.7 eV (130%) from measured ones, which is worse than guessing no change. SrRuO₃'s screening length on BaTiO₃ is 2.1 and 3.4 times two measured ones. An electrode twice as thick moved two stacks' changes by 0.05 eV (14 and 10%). Faces of nearly the same energy can have very different barriers, and the search can miss a lower one. Between HfO₂, Hf₀.₅Zr₀.₅O₂ and ZrO₂ on one electrode, beyond the usual shift between those films, 30% of the barriers differed by over 0.25 eV (14% of their mean), and the worst by 2.5 eV, which can reverse the change on switching. So such a difference may come from the face that was found, and not from the film or electrode.", "numerical_checks": "The relaxation took 7 DFT points, and left a largest force of 0.024 eV/Å. A single point with spin ended with no moment over 0.05 µB. A finer k-mesh moves PBEsol's barriers by up to 0.033 eV (0.8% of its gap), and the voltage across the film from 0.190 to 0.138 V (by 27%).", "doubts": ["Some of these results are doubtful; see the notes after them."], "the_film's_bulk": {"lattice": "stress-free", "atoms_in_its_cell": 4, "that_cell's_r²SCAN+rVV10_edges_A": [3.101, 3.101, 4.968], "angles_deg": [90.0, 90.0, 120.0], "gaps_eV": {"r²SCAN+rVV10": 4.93, "PBEsol": 4.22, "LDA": 4.32, "RPBE": 4.34, "TASK": 6.01, "HSE06": 5.67}, "the_polar_phase's_r²SCAN+rVV10_polarisation_across_the_film_uC_per_cm2": 135.2, "its_PBEsol_optical_permittivity": 4.7}, "the_electrodes": {"crystal": "hcp Ru", "face": "Ru(0001)", "r²SCAN+rVV10_bulk_a_b_c_A": [2.699, 2.699, 4.255], "principal_strains_to_fit_the_film_percent": [-0.5, -0.5], "atomic_planes": 6, "atoms_in_its_first_plane": {"Ru": 4}}, "on_switching": {"about": "The downward state is the upward one inverted. Each polarity has its own lowest interfaces, so these include any change in their bonding or registry, which a real electrode may not follow. The effective screening length is ε₀ times the barrier's change over the displacement field's, and is negative where that bonding outweighs the imperfect screening.", "either_electrode": {"electron_barrier_with_the_polarisation_pointing_away_less_towards_it_eV": {"r²SCAN+rVV10": -0.18, "PBEsol": -0.19, "LDA": -0.18, "RPBE": -0.2, "TASK": -0.15, "the_methods_agree_in_sign": "yes", "PBEsol_on_a_finer_k-mesh": -0.14}, "r²SCAN+rVV10_effective_screening_length_A": -0.006}}, "polarised_upwards": {"outcome": "It stays polar, with 100% of the bulk's polarisation across its middle.", "between_the_outermost_cation_planes_A": 22.41, "barriers_at_the_bottom_and_top_eV": {"HSE06's edges on r²SCAN+rVV10's line-up": {"for_electrons": [3.12, 3.3], "for_holes": [2.55, 2.37]}, "r²SCAN+rVV10": {"for_electrons": [3.03, 3.2], "for_holes": [1.9, 1.72]}, "PBEsol": {"for_electrons": [2.52, 2.71], "for_holes": [1.71, 1.52]}, "LDA": {"for_electrons": [2.62, 2.8], "for_holes": [1.7, 1.52]}, "RPBE": {"for_electrons": [2.6, 2.8], "for_holes": [1.74, 1.54]}, "TASK": {"for_electrons": [3.88, 4.03], "for_holes": [2.13, 1.98]}, "PBEsol_on_a_finer_k-mesh": {"for_electrons": [2.55, 2.69], "for_holes": [1.67, 1.54]}}, "upward_field_in_the_film_MV_per_cm": {"r²SCAN+rVV10": 0.8, "PBEsol": 0.8, "LDA": 0.8, "RPBE": 0.9, "TASK": 0.7}, "r²SCAN+rVV10_in_the_middle": {"upward_polarisation_of_its_structure_at_no_field_uC_per_cm2": 135.5, "upward_displacement_field_uC_per_cm2": 135.9, "strain_across_the_film_percent": 0.1}, "r²SCAN+rVV10_cation_planes_from_the_bottom": {"height_A": [0.0, 2.49, 4.97, 7.45, 9.94, 12.42, 14.91, 17.39, 19.88, 22.41], "cations'_offset_above_their_layer's_anions_A": [0.57, 0.59, 0.59, 0.59, 0.59, 0.59, 0.59, 0.59, 0.59, 0.63], "that_offset_in_the_bulk_A": [0.59, 0.59, 0.59, 0.59, 0.59, 0.59, 0.59, 0.59, 0.59, 0.59], "states_at_the_Fermi_level_per_eV_and_cation": [0.0062, 0.00058, 5.7e-05, 6.3e-06, 1.2e-06, 5.9e-06, 2.4e-05, 0.00035, 0.0034, 0.0098], "cations'_mean_Bader_charge_e": [2.39, 2.4, 2.4, 2.4, 2.4, 2.4, 2.4, 2.4, 2.39, 2.28]}, "r²SCAN+rVV10_interfaces": {"bottom": {"outermost_cations_to_the_electrode's_first_plane_A": 2.64, "that_plane's_buckling_A": 0.05, "outermost_non-metals'_heights_beyond_those_cations_A": {"N": [0.52, 0.57, 0.61]}, "contacts_from_the_film_to_the_electrode": [{"pair": "N–Ru", "per_nm2": 16.0, "shortest_and_mean_A": [2.16, 2.3]}, {"pair": "Al–Ru", "per_nm2": 20.0, "shortest_and_mean_A": [2.76, 2.96]}], "Bader_charge_of_the_electrode's_nearer_half_e_per_nm2": 2.91, "outermost_non-metals'_mean_Bader_charges_e": {"N": -2.08}, "search": "PET-MAD relaxed 192 structures, and DFT tried 2. In J/m² over the chosen one they had 0.00, 0.01 in r²SCAN+rVV10, roughly, and 0.00, 0.09 on PET-MAD."}, "top": {"outermost_cations_to_the_electrode's_first_plane_A": 2.5, "that_plane's_buckling_A": 0.03, "outermost_non-metals'_heights_beyond_those_cations_A": {"N": [-0.63, -0.63, -0.63]}, "contacts_from_the_film_to_the_electrode": [{"pair": "Al–Ru", "per_nm2": 24.0, "shortest_and_mean_A": [2.66, 2.85]}], "Bader_charge_of_the_electrode's_nearer_half_e_per_nm2": -5.52, "outermost_non-metals'_mean_Bader_charges_e": {"N": -2.38}, "search": "Of 192 structures relaxed on PET-MAD, no other was distinct and low enough to try in DFT."}}, "r²SCAN+rVV10_structure": {"formula": "N30Al30Ru24", "cell_A": [[0.0, 5.371, 0.0], [-4.651, 2.685, 0.0], [1.653, -2.967, 38.095]], "atoms_x_y_z_A": "Ru -1.59 4.58 -6.82; Ru -3.91 5.93 -6.82; Ru -3.91 3.24 -6.82; Ru -1.59 1.90 -6.81; Ru -0.82 3.23 -4.69; Ru -0.78 0.55 -4.69; Ru -3.14 4.60 -4.68; Ru -3.14 1.90 -4.67; Ru -1.57 4.63 -2.66; Ru -1.58 1.78 -2.65; Ru -3.77 3.27 -2.63; Ru -4.02 5.96 -2.61; N -1.45 6.11 -0.61; N -3.01 3.42 -0.57; N -4.52 6.11 -0.52; Al -4.55 7.90 0.00; Al -1.44 2.53 0.00; Al -2.99 5.21 0.00; N -1.44 2.53 1.89; N -4.55 7.90 1.90; N -2.98 5.21 1.90; Al -4.54 6.11 2.48; Al -1.44 6.11 2.49; Al -2.99 3.42 2.49; N -4.54 6.11 4.37; N -1.44 6.11 4.38; N -2.99 3.42 4.38; Al -4.54 7.90 4.97; Al -1.44 2.53 4.97; Al -2.99 5.21 4.97; N -4.55 7.90 6.86; N -1.45 2.53 6.86; N -3.00 5.22 6.86; Al -1.45 6.11 7.45; Al -3.00 3.43 7.45; Al -4.55 6.11 7.45; N -1.45 6.12 9.35; N -3.00 3.43 9.35; N -4.55 6.12 9.35; Al -4.55 7.91 9.94; Al -1.45 2.54 9.94; Al -3.00 5.22 9.94; N -4.56 7.91 11.83; N -1.46 2.54 11.83; N -3.01 5.23 11.83; Al -1.46 6.12 12.42; Al -3.01 3.44 12.42; Al -4.56 6.12 12.42; N -1.46 6.13 14.32; N -3.01 3.44 14.32; N -4.56 6.13 14.32; Al -4.57 7.92 14.91; Al -1.46 2.55 14.91; Al -3.02 5.23 14.91; N -4.57 7.92 16.80; N -1.47 2.55 16.80; N -3.02 5.23 16.80; Al -3.02 3.44 17.39; Al -4.57 6.13 17.39; Al -1.47 6.13 17.40; N -1.48 6.13 19.29; N -3.03 3.44 19.29; N -4.58 6.13 19.29; Al -4.58 7.92 19.88; Al -1.48 2.54 19.88; Al -3.03 5.23 19.88; N -4.58 7.92 21.78; N -1.48 2.54 21.78; N -3.04 5.23 21.78; Al -1.48 6.11 22.40; Al -3.02 3.45 22.41; Al -4.60 6.13 22.41; Ru -1.50 4.31 24.88; Ru -3.82 2.96 24.91; Ru -3.84 5.63 24.91; Ru -1.50 1.61 24.91; Ru -4.61 6.97 26.99; Ru -2.29 2.97 26.99; Ru -2.25 5.65 26.99; Ru -4.60 4.30 27.00; Ru -3.82 2.95 29.11; Ru -3.81 5.64 29.11; Ru -1.50 1.63 29.11; Ru -1.49 4.30 29.11"}}, "notes_on_the_results": {"doubts": ["In this stack, a finer k-mesh moves PBEsol's barriers by up to 0.033 eV (0.8% of its gap), and the voltage across the film from 0.190 to 0.138 V (by 27%)."]}, "run_times": ["r²SCAN+rVV10 relaxation of the film's bulk crystal in VASP (4 atoms): 126 s on 32 vCPUs (AMD EPYC).", "r²SCAN+rVV10, PBEsol, LDA, RPBE, TASK band edges of the film's bulk crystal in VASP (4 atoms): 22 s on 32 vCPUs (AMD EPYC).", "HSE06 band edges of the film's bulk crystal in VASP (4 atoms): 49 s on 32 vCPUs (AMD EPYC).", "r²SCAN+rVV10 Berry phases and PBEsol optical permittivity of the film's bulk crystal in VASP (4 atoms): 206 s on 32 vCPUs (Intel Xeon).", "r²SCAN+rVV10 relaxation of an electrode's bulk crystal in VASP (2 atoms): 217 s on 16 vCPUs (AMD EPYC).", "search for an interface's structure with the learned potential PET-MAD, 2 runs (48 atoms): 222 to 245 s each on 32 vCPUs (AMD EPYC).", "first relaxation of a capacitor with the learned potential PET-MAD, 3 runs (60 to 84 atoms): 14 to 18 s each on 8 vCPUs (AMD EPYC).", "r²SCAN+rVV10 relaxation of a capacitor in VASP, with steps from PET-MAD, 3 runs (60 to 84 atoms): 629 to 2,387 s each on 32 vCPUs (AMD EPYC, Intel Xeon).", "r²SCAN+rVV10 single point of a capacitor in VASP, with Bader charges by critic2 (84 atoms): 413 s on 32 vCPUs (Intel Xeon).", "PBEsol, LDA, RPBE single points of a capacitor in VASP (84 atoms): 351 s on 32 vCPUs (AMD EPYC).", "PBEsol single point of a capacitor in VASP (84 atoms): 320 s on 32 vCPUs (AMD EPYC).", "r²SCAN+rVV10 single point of a capacitor with spin in VASP (84 atoms): 780 s on 32 vCPUs (AMD EPYC).", "TASK single point of a capacitor in VASP (84 atoms): 429 s on 32 vCPUs (AMD EPYC).", "r²SCAN+rVV10 band edges and Berry phase of a crystal that repeats the film's middle in VASP (4 atoms): 58 s on 32 vCPUs (AMD EPYC)."]}